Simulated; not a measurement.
{"formula": "SrCO3", "space_group": "Pmmn", "property": "band gap under pressure", "method": {"name": "r²SCAN, from cells of slightly less and more volume with the shape and atoms relaxed, at 0 K", "program": "dft", "known_error": "In our tests of r²SCAN on nine mostly stiff crystals without moments, the gap's dE/d ln V was on average 1.0 eV from the measured one and its dE/dP 7 meV per GPa, though a soft crystal's error per GPa can be many times that."}, "notes": ["The remaining notes are on the crystal's structure and ground state.", "The gap in r²SCAN is typically 20 to 30% too narrow, by our tests."], "caution": "Some of these results are doubtful; see the notes after them.", "values": {"gap_slope_with_pressure_meV_per_GPa": 6.1, "gap_slope_with_log_volume_eV": -0.42, "least_direct_gap_slope_with_log_volume_eV": -0.74, "hydrostatic_bulk_modulus_GPa": 67.9}, "measured": ["Measured on SrCO3 (Pnma): bulk modulus 64 GPa (Brillouin scattering).", "Measured on SrCO3 (strontianite (aragonite type), Pnma): bulk modulus 59 GPa (single crystal, 298 K, adiabatic, aggregate from single-crystal stiffnesses, Brillouin spectroscopy)."], "structure": {"origin_choice": 2, "cell": {"a": 5.014, "b": 5.212, "c": 4.449}, "sites": [["Sr", "2a", 0.25, 0.25, 0.1191], ["C", "2b", 0.25, 0.75, 0.4941], ["O", "2b", 0.25, 0.75, 0.2034], ["O", "4e", 0.25, 0.5356, 0.6361]], "relaxed_in": "r²SCAN", "starting_structure": "a calculated one from the Open Quantum Materials Database"}, "ground_state": {"method": "r²SCAN", "program": "dft", "energy_above_hull_meV_per_atom": 91, "band_gap_eV": 5.32, "magnetic_order": "none"}, "notes_on_the_results": {"notes": ["With 2% less and more volume (steps of 0.02 in ln V), and the shape and atoms relaxed, the pressure changes by +1.45 and −1.27 GPa, which is a bulk modulus of 67.9 GPa. Each 1% of volume changes a by 0.68%, b by 0.13% and c by 0.19%.", "The r²SCAN gap changes by +7 meV when squeezed and by −9 meV when stretched, so dE/d ln V is −0.42 eV and dE/dP is 6.1 meV per GPa.", "The least direct gap changes by +14 meV when squeezed and by −15 meV when stretched, so its dE/d ln V is −0.74 eV and its dE/dP is 10.9 meV per GPa.", "In this method a strain lowers the structure's energy, so it is mechanically unstable, and these results are for it with its symmetry kept.", "A slope of under 1 eV in the volume is within the method's error, so even its sign is unsure.", "The remaining notes are on the crystal's structure and ground state.", "The crystal lies 91 meV per atom above another structure of this formula, a measured one (COD 9008198) in space group Pnma."]}, "run_times": {"this_property": ["r²SCAN relaxation in a fixed cell, 6 runs (10 atoms, 300 k-points): from 5 s (2 steps) to 9 s (5 steps) on 16 vCPUs (AMD EPYC), summing to 42 s.", "r²SCAN single point with band energies, 3 runs (10 atoms, 96 k-points, bands at 58 k-points): 6 to 9 s each on 4 vCPUs (AMD EPYC), summing to 24 s.", "Together these used 13 vCPU-minutes."]}}